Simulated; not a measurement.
{"material": "YRuGa3", "space_group": "Pm-3m (221)", "method": "Plane-wave PAW DFT in our DFT code, on a perfect, fully ordered crystal, which may really be disordered, or stable only at another pressure or temperature. The main method, r²SCAN, relaxed it at 0 K within its space group, and searched its primitive cell for a lower electronic or magnetic state. Its Fermi surface is in r²SCAN, PBEsol, LAK (the meta-GGA of Lebeda, Aschebrock and Kümmel), HSE06 and r²SCAN with spin–orbit coupling, all from that structure and any moments, with no further search. Spin–orbit coupling is left out unless it's named. The interpolated bands were cut into sheets at a row of energies, for a thermal mean at 295 K, and Chambers's formula was summed over the electrons' semiclassical orbits on them, without magnetic breakdown. Except in any section on phonons, the scattering isn't calculated. Every state is assumed to have either the same mean free path λ or the same relaxation time, whose size then cancels from the weak-field Hall coefficient. In r²SCAN with spin–orbit coupling the sheets are the program's coarser ones, since the run with the usual ones failed. The Hall tensors for assumed scattering in r²SCAN with spin–orbit coupling, at 295 K, and any bands' parts of them, come instead from further runs, in which our own code summed the weak-field limit of Chambers's formula over the sheets' triangles, with no orbits. Those sheets were cut at the usual accuracy, though in r²SCAN with spin–orbit coupling without the program's optional refinement.", "definitions": "The Hall tensor R is that of E = (R B) × J, and is negative for electrons. Its mean is a third of its trace. The Hall density is 1/|eR|, from that mean, and counts the carriers only for a single round pocket. ρλ is the resistivity times an equal path, and its mean is that of the mean conductivity. The Hall mobility is the size of the mean R over the mean resistivity, so in an anisotropic metal it mixes directions. It's left out where the anisotropy is extreme, or puts it above the mobility for every choice of axes. The ballistic conductance is per area of the named plane. x lies along a, y in the plane of a and b, and z at right angles to both.", "tests": "Our tests, as shares of a Hall tensor's largest component (or of 0.5e-10 m³/C, if that is more), for assumed scattering: in the main method, finer meshes and sheets moved about 4,000 metals' tensors at 0 K by a median 0.3%, about one in 100 by over 10%, and the worst by 56%. Our own sum over the triangles stands in for the orbits where the usual sheets failed, where ρλ differs over tenfold between directions, or where the tensors at 0 and 295 K lie very far apart. In PBEsol, VASP with BoltzTraP2 repeated 131 cells of up to 8 atoms within a median 2.5% for equal paths and 5% for equal times, though a tenth were over about 20% off, and the worst 73%. The finer settings moved the mean transverse magnetoresistance at 100 T nm by a median 0.3% of itself and up to 20%, where it's over 0.001%. HSE06's k-mesh is twice as coarse as the others', and neither it nor the phonons' meshes were tested.", "lab_check": "Our Hall coefficients missed their lab check, which was fixed beforehand for equal paths. In 15 nonmagnetic compounds at room temperature, two of them silicides and none an aluminide, the main method's differed from the measured ones by a median 59%, with one sign wrong, and 5 of 14 elements' signs were wrong too. For equal times the compounds' differed by 57%, with no sign wrong. With the phonons' own scattering they differed by 39%, with no sign wrong, in the 14 that gave a value. Most of the measurements are of films or were read off figures, and three doubtful ones were left out. Other studies of three of our worst misses, which we looked for only afterwards, differ from those used by up to tenfold and lie nearer to ours, so these figures may overstate our errors up to twofold.", "doubts": ["Some of these results are doubtful; see the notes after them."], "with_the_phonons'_scattering": "Its phonons weren't calculated, so its stability is unchecked too.", "Hall_coefficient_at_295_K_for_assumed_scattering_1e-10_m3_C": {"r²SCAN": {"equal_mean_free_paths": 2.44, "equal_relaxation_times": -1.3}, "PBEsol": {"equal_mean_free_paths": 2.47, "equal_relaxation_times": -0.966}, "LAK": {"equal_mean_free_paths": 0.758, "equal_relaxation_times": -0.849}, "HSE06": {"equal_mean_free_paths": 0.135, "equal_relaxation_times": -0.902}, "r²SCAN with spin–orbit coupling": {"equal_mean_free_paths": 2.22, "equal_relaxation_times": -1.24}}, "its_mean_for_equal_paths": {"sign": "All 5 methods with a value have it positive, though they share that assumption.", "range_across_methods_1e-10_m3_C": 2.33, "as_percent_of_their_mean_size": 150.0, "equal_times_give_the_opposite_sign_in": ["r²SCAN", "PBEsol", "LAK", "HSE06", "r²SCAN with spin–orbit coupling"]}, "by_band_in_r²SCAN_for_equal_paths": {"about": "The bands near the Fermi level, upwards in energy, but for those with next to no part. Two that a screw axis sticks together on a face of the zone count as one.", "bands": [{"percent_of_the_conductivity": 1.1, "part_of_the_mean_Hall_coefficient_1e-10_m3_C": 0.842}, {"percent_of_the_conductivity": 53.4, "part_of_the_mean_Hall_coefficient_1e-10_m3_C": 5.89}, {"percent_of_the_conductivity": 25.7, "part_of_the_mean_Hall_coefficient_1e-10_m3_C": -2.31}, {"percent_of_the_conductivity": 19.9, "part_of_the_mean_Hall_coefficient_1e-10_m3_C": -1.99}]}, "magnetoresistance": {"about": "The rise of the resistivity in a field, in % and to no finer than 0.001, for equal paths. It depends only on the field times the path. A mean is over fields and currents along x, y and z. These values have no lab check.", "transverse_mean": {"r²SCAN": {"100 T nm": 2.3, "1000 T nm": 48.0}, "PBEsol": {"100 T nm": 2.0, "1000 T nm": 47.0}, "LAK": {"100 T nm": 2.3, "1000 T nm": 46.0}, "HSE06": {"100 T nm": 2.3, "1000 T nm": 45.0}, "r²SCAN with spin–orbit coupling": {"100 T nm": 2.0, "1000 T nm": 46.0}}, "longitudinal_mean": {"r²SCAN": {"100 T nm": 0.86, "1000 T nm": 12.0}, "PBEsol": {"100 T nm": 0.76, "1000 T nm": 11.0}, "LAK": {"100 T nm": 0.83, "1000 T nm": 11.0}, "HSE06": {"100 T nm": 0.87, "1000 T nm": 12.0}, "r²SCAN with spin–orbit coupling": {"100 T nm": 0.67, "1000 T nm": 11.0}}}, "Fermi_surface": {"r²SCAN": {"rho_lambda_1e-16_ohm_m2": 21.6, "mean_speed_1e5_m_s": 5.06, "ballistic_conductance_1e15_S_m2": {"(001)": 0.363, "(110)": 0.34, "(111)": 0.339}}, "PBEsol": {"rho_lambda_1e-16_ohm_m2": 20.7, "mean_speed_1e5_m_s": 4.78, "ballistic_conductance_1e15_S_m2": {"(001)": 0.376, "(110)": 0.355, "(111)": 0.355}}, "LAK": {"rho_lambda_1e-16_ohm_m2": 22.1, "mean_speed_1e5_m_s": 5.16, "ballistic_conductance_1e15_S_m2": {"(001)": 0.355, "(110)": 0.332, "(111)": 0.327}}, "HSE06": {"rho_lambda_1e-16_ohm_m2": 22.6, "mean_speed_1e5_m_s": 5.85, "ballistic_conductance_1e15_S_m2": {"(001)": 0.349, "(110)": 0.323, "(111)": 0.319}}, "r²SCAN with spin–orbit coupling": {"rho_lambda_1e-16_ohm_m2": 22.1, "mean_speed_1e5_m_s": 4.88, "ballistic_conductance_1e15_S_m2": {"(001)": 0.357, "(110)": 0.331, "(111)": 0.331}}}, "at_0_K": {"Hall_coefficient_1e-10_m3_C": {"r²SCAN": {"equal_mean_free_paths": 1.09, "equal_relaxation_times": -1.97}}, "largest_change_of_a_component_with_finer_meshes_and_sheets_in_r²SCAN": {"equal_mean_free_paths": {"1e-10_m3_C": 0.029, "percent_of_the_largest_component": 2.6}, "equal_relaxation_times": {"1e-10_m3_C": 0.002, "percent_of_the_largest_component": 0.1}}}, "copper_calculated_likewise": {"Hall_coefficient_at_295_K_1e-10_m3_C": {"with_the_phonons'_scattering": {"r²SCAN": -0.399, "PBEsol": -0.389, "RPBE": -0.477}, "equal_mean_free_paths": {"r²SCAN": -0.357, "PBEsol": -0.358, "LAK": -0.35, "HSE06": -0.375}, "equal_relaxation_times": {"r²SCAN": -0.452, "PBEsol": -0.453, "LAK": -0.444, "HSE06": -0.472}}, "transverse_magnetoresistance_at_100_T_nm_percent": {"r²SCAN": 0.027, "PBEsol": 0.027, "LAK": 0.027, "HSE06": 0.028}}, "structure_in_r²SCAN": {"conventional_cell": {"lengths_A": [6.3881, 6.3881, 6.3881], "angles_deg": [90.0, 90.0, 90.0]}, "primitive_vectors_A": [[6.3881, 0.0, 0.0], [0.0, 6.3881, 0.0], [0.0, 0.0, 6.3881]], "fractional_sites": [["Y", 0.0, 0.5, 0.5], ["Y", 0.5, 0.0, 0.5], ["Y", 0.5, 0.5, 0.0], ["Ru", 0.5, 0.0, 0.0], ["Ru", 0.0, 0.5, 0.0], ["Ru", 0.0, 0.0, 0.5], ["Ga", 0.5, 0.5, 0.5], ["Ga", 0.2087, 0.2087, 0.2087], ["Ga", 0.7913, 0.7913, 0.2087], ["Ga", 0.7913, 0.2087, 0.7913], ["Ga", 0.2087, 0.7913, 0.7913], ["Ga", 0.2087, 0.2087, 0.7913], ["Ga", 0.7913, 0.7913, 0.7913], ["Ga", 0.2087, 0.7913, 0.2087], ["Ga", 0.7913, 0.2087, 0.2087]]}, "notes_on_the_results": {"doubts": ["In HSE06 the program warned of a possible lower state, with a gap or unpaired spins, though true metals can get that warning too. None was searched for.", "The mean Hall coefficient's sign depends on the scattering: r²SCAN's for equal paths is the opposite of that for equal times, and so may be wrong.", "In r²SCAN its bands' parts of the mean Hall coefficient for equal paths nearly cancel, so unequal scattering could change even its sign."]}, "run_times": ["r²SCAN relaxation of the crystal, with a search for lower electronic states, in our DFT code (15 atoms): 69 s on 32 vCPUs (AMD EPYC).", "r²SCAN Fermi sheets at 295 K, with their orbits in a magnetic field, in our DFT code (15 atoms): 260 s on 16 vCPUs (Intel Xeon).", "r²SCAN Fermi sheets at 0 K, with their orbits in a magnetic field, in our DFT code, 2 runs (15 atoms): 22 to 29 s each on 16 vCPUs (AMD EPYC, Intel Xeon).", "PBEsol Fermi sheets at 295 K, with their orbits in a magnetic field, in our DFT code (15 atoms): 312 s on 16 vCPUs (Intel Xeon).", "LAK Fermi sheets at 295 K, with their orbits in a magnetic field, in our DFT code (15 atoms): 157 s on 16 vCPUs (AMD EPYC).", "HSE06 Fermi sheets at 295 K, with their orbits in a magnetic field, in our DFT code (15 atoms): 198 s on 16 vCPUs (Intel Xeon).", "r²SCAN with spin–orbit coupling Fermi sheets at 295 K, with their orbits in a magnetic field, in our DFT code, in which at least one calculation stopped for want of memory: 55 s on 16 vCPUs (AMD EPYC).", "r²SCAN with spin–orbit coupling Fermi sheets at 295 K, with their orbits in a magnetic field, in our DFT code (15 atoms): 91 s on 16 vCPUs (Intel Xeon).", "r²SCAN with spin–orbit coupling Fermi sheets at 295 K, for the sum over their triangles, in our DFT code (15 atoms): 68 s on 16 vCPUs (Intel Xeon)."]}